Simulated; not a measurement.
{"formula": "PtCu3", "space_group": "Pm-3m", "property": "relaxed structure and ground state", "method": {"name": "r²SCAN+rVV10", "program": "dft", "spin_orbit_shift_from": {"band gap": "r²SCAN+rVV10+SOC", "formation energy": "r²SCAN+rVV10+SOC"}, "in_general": "The crystal is relaxed with density functional theory in a plane-wave PAW code, using r²SCAN+rVV10, with spin. That is r²SCAN, a meta-GGA functional, with the nonlocal rVV10 term for dispersion forces. DFT starts from a learned potential's guess (PET-MAD or PET-OMat) where that lies near the starting structure, and from the starting structure too where the guess goes far. A few collinear magnetic orders are tried wherever a moment survives, and the relaxation keeps the starting symmetry unless such an order lowers it. All this is at 0 K, for perfectly ordered crystals, without zero-point energy, spin–orbit coupling or a Hubbard U."}, "structure": {"cell": {"a": 3.669}, "sites": [["Pt", "1a", 0, 0, 0], ["Cu", "3c", 0, 0.5, 0.5]], "relaxed_in": "r²SCAN+rVV10", "starting_structure": "a calculated one from the Materials Project", "before_relaxation": {"space_group": "Pm-3m", "cell": {"a": 3.683}, "sites": [["Pt", "1a", 0, 0, 0], ["Cu", "3c", 0, 0.5, 0.5]]}}, "values": {"volume_Å3_per_atom": 12.35, "density_g_per_cm3": 12.97, "formation_energy_eV_per_atom": -0.152, "cohesive_energy_eV_per_atom": 4.78, "band_gap_eV": 0.0, "formation_energy_with_spin_orbit_eV_per_atom": -0.141, "band_gap_with_spin_orbit_eV": 0.0, "magnetic_order": "none"}, "notes_on_the_results": {"notes": ["Relaxed PtCu₃: space group Pm-3m, 4 atoms in the primitive cell, 12.35 Å³ per atom, 12.97 g/cm³", "Neighbours: Pt has 12 Cu at 2.59 Å [cuboctahedron]. Cu has 4 Pt at 2.59 Å and 8 Cu at 2.59 Å [cuboctahedron]. The shortest Pt–Pt distance is 3.67 Å.", "Formation energy: −0.152 eV per atom, from fcc Pt (space group Fm-3m) and fcc Cu (space group Fm-3m).", "Cohesive energy: 4.78 eV per atom, from free atoms. The elements' own are Pt 6.12, Cu 4.13. The calculated values leave out spin–orbit coupling, which lowers the cohesive energy of this crystal by 0.14 eV per atom, to 4.64. That estimate combines the change in its formation energy with those in the elements' own cohesive energies.", "Magnetism: no moments. No lower state came from starting with parallel spins.", "Band gap (r²SCAN+rVV10): none, so it is a metal. The density of states at the Fermi level, averaged over about 0.1 eV, is 0.40 per eV per atom.", "In r²SCAN+rVV10 it is a metal with spin–orbit coupling and without it. The coupling raises the density of states at the Fermi level by 0.05 per eV per atom, to 0.45.", "In r²SCAN+rVV10 the coupling raises the formation energy by 0.011 eV per atom, to −0.141."]}, "run_times": {"this_calculation": ["r²SCAN+rVV10 single point, 4 runs (4 atoms): from 4 s (256 k-points, spin-polarised) to 4 s (686 k-points, spin-polarised, light settings) on 4 vCPUs (AMD EPYC), summing to 16 s.", "r²SCAN+rVV10 relaxation (4 atoms, 686 k-points, 5 steps): 5 s on 4 vCPUs (AMD EPYC).", "r²SCAN+rVV10 relaxation (4 atoms, 4,394 k-points, 5 steps): 7 s on 16 vCPUs (AMD EPYC).", "r²SCAN+rVV10 single point with band energies (4 atoms, 864 k-points, bands at 176 k-points): 5 s on 4 vCPUs (AMD EPYC).", "r²SCAN+rVV10 single point with density of states (4 atoms, 2,916 k-points): 5 s on 4 vCPUs (AMD EPYC).", "r²SCAN+rVV10+SOC single point with density of states (4 atoms, 2,916 k-points): 12 s on 16 vCPUs (Intel Xeon).", "Together these used 7.1 vCPU-minutes."]}}